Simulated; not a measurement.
{"formula": "Fe2SnP", "space_group": "Pmmn", "property": "plasma frequency and Fermi velocity", "method": {"name": "r²SCAN", "program": "The DFT code and BoltzTraP2 26.3.1", "known_error": "In our tests on 28 metals, its plasma frequencies missed the measured ones by 13% in the median and were mostly too high, most of all in the magnets Fe and FeSn, at 1.7 and 2.6 times the measured."}, "notes": ["BoltzTraP2 interpolated the bands from 1044 irreducible k-points. The sums over the Fermi surface are at 300 K, without spin–orbit coupling. The plasma frequency is Drude's, unscreened. All electrons are taken to have one mean free path λ, which isn't calculated. Correlations that make electrons heavier are left out.", "These are the figures of the magnetic order that is given, and can change much with that order.", "The remaining notes are on the crystal's structure and ground state.", "r²SCAN puts the magnetic metals Cr, Fe and Co too low in energy beside many of their compounds, so one that has been made can seem unstable, most of all where that element is among its competing phases. r²SCAN puts grey tin, the reference for Sn, about 0.1 eV per atom too far below white tin, the metal (against the real difference in Mehl et al., arXiv:2010.07168). So a metal's formation energy can be about 0.1 eV too high for each Sn atom, as our fit to measured intermetallics also finds, with a wide scatter. That changes its energy above the hull only where elemental Sn is a competing phase.", "r²SCAN can give a metal moments that are too large, or that the real one lacks, and can choose the wrong order."], "values": {"plasma_frequency_eV": 2.97, "rms_fermi_velocity_1e5_m_per_s": 3.22, "resistivity_times_mean_free_path_1e-16_ohm_m2": 19.7, "lowest_plasma_frequency_eV": 2.33, "highest_plasma_frequency_eV": 3.7, "resistivity_times_mean_free_path_along_best_axis_1e-16_ohm_m2": 13.1, "resistivity_times_mean_free_path_along_worst_axis_1e-16_ohm_m2": 26.6}, "structure": {"origin_choice": 2, "cell": {"a": 3.362, "b": 5.613, "c": 6.331}, "sites": [["Fe", "4e", 0.25, 0.0081, 0.1849], ["Sn", "2a", 0.25, 0.25, 0.5634], ["P", "2b", 0.25, 0.75, 0.9183]], "relaxed_in": "r²SCAN", "starting_structure": "a guess, made by putting other elements into another crystal's structure, and relaxing or resizing it with learned potentials"}, "ground_state": {"method": "r²SCAN", "program": "dft", "energy_above_hull_meV_per_atom": 79, "magnetic_order": "antiferromagnetic"}, "notes_on_the_results": {"notes": ["The plasma frequency is 3.70 eV along a, 2.72 along c and 2.33 along b, with a root mean square of 2.97. On their own k-mesh, these sums have 0.49 states per eV and atom at the Fermi level.", "The resistivity times λ is 13.1 × 10⁻¹⁶ Ω m² along a, 25.9 along c and 26.6 along b, with a harmonic mean of 19.7."]}, "run_times": {"this_property": ["r²SCAN single point with band energies, 9 runs (16 atoms, 378 k-points, spin-polarised): from 24 s (bands at 70 k-points) to 66 s (bands at 320 k-points) on 16 vCPUs (AMD EPYC), summing to 6.9 min.", "BoltzTraP2, band interpolation and Boltzmann transport, 4 runs (16 atoms, 18 bands): from 7 s (70 irreducible k-points) to 15 s (1,044 irreducible k-points) on 4 vCPUs (AMD EPYC), summing to 37 s.", "Together these used 1.9 vCPU-hours."]}}